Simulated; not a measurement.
{"formula": "Mg6Ga10Al", "space_group": "P-31m", "property": "optical response and colour of a metal", "method": {"name": "r²SCAN", "program": "dft", "known_error": "In our tests on 21 metals, its reflectance near 633 nm missed the measured one by 4 percentage points in the median, but by 19 to 28 in copper, TiN and AuAl₂, and in an earlier test by 38 in VN."}, "notes": ["The spectrum is that of independent particles, without local fields or spin–orbit coupling. The free electrons' damping isn't calculated, but taken as 0.1 eV. The transitions between bands are smeared by 0.1 eV, and their lifetimes, which would smooth peaks and dips, are left out.", "A reflectance is a flat surface's at normal incidence, and the colour is that of its mirror reflection in daylight. They and ε are means over polarisations. The film is free-standing and has that mean ε, and the sunlight is AM1.5G. The sphere is far smaller than the wavelength, and a value for a range is a mean over photon energy.", "The lowest plasmon is taken as the first energy at which ε₁ rises through zero with an ε₂ under 2, or under 5 if that zero is sharp. The strongest peak of energy loss can lie far higher. Over 8 eV ε₁ often grazes zero, so the plasmon can be many eV wide, and another zero could have counted. Its energy hasn't been tested against measurement."], "values": {"unscreened_plasma_energy_of_free_electrons_eV": 7.09, "least_unscreened_plasma_energy_over_polarisations_eV": 7.02, "polarisation_of_plasmon_and_onset": "none, as they are those of the mean ε", "lowest_plasmon_eV": 13.31, "interband_onset_eV": null, "reflectance_percent": {"450 nm": 85, "550 nm": 85, "633 nm": 85, "650 nm": 85}, "permittivity_at_633_nm": {"ε1": -38, "ε2": 25}, "interband_ε2": {"0.5 eV": 225, "0.75 eV": 113, "1 eV": 62, "1.25 eV": 49, "1.5 eV": 39, "2 eV": 23, "3 eV": 7.9, "5 eV": 1.8}, "plasmonic_quality_−ε1/ε2_at_633_nm": 1.6, "colour_CIELAB": {"L*": 94, "a*": 0, "b*": 0, "C*": 1}, "sunlight_absorbed_by_an_opaque_piece_percent": 14, "daylight_through_a_10_nm_film_percent": 12, "width_of_hyperbolic_range_eV": 0.0, "absorption_of_a_small_sphere_in_water_um2_per_um3": {"400 to 700 nm": 5.1, "700 to 1350 nm": 1.3}, "mean_interband_ε2_from_800_to_2500_nm": 85}, "structure": {"cell": {"a": 8.166, "c": 5.533}, "sites": [["Mg", "6k", 0.3625, 0, 0.1767], ["Ga", "2c", "1/3", "2/3", 0], ["Ga", "2d", "1/3", "2/3", 0.5], ["Ga", "6k", 0.2708, 0, 0.6632], ["Al", "1a", 0, 0, 0]], "relaxed_in": "r²SCAN", "starting_structure": "a calculated one from the Alexandria database"}, "ground_state": {"method": "r²SCAN", "program": "dft", "energy_above_hull_meV_per_atom": 146, "magnetic_order": "none"}, "notes_on_the_results": {"notes": ["The free electrons' plasma energy is 7.09 eV (7.0 across c and 7.2 along c). With the transitions between bands, the lowest plasmon lies at 13.31 eV, where the mean ε₁ rises through zero and ε₂, with the free electrons' part, is 0.10.", "The mean ε₂ of the transitions between bands is already over 1 at 0.3 eV, the lowest energy that is looked at, so no onset is given. A clear window, in which it stays under 1 just above the plasmon, is looked for only where the plasmon lies under 5 eV.", "The absorption of a small sphere of it in water has no strong, clear peak between 0.5 and 5 eV, but rises to 59 μm² per μm³ by 5 eV. The sphere's plasmon needs ε₁ near −3.5 and a small ε₂."]}, "run_times": {"this_property": ["r²SCAN single point with independent-particle optics (17 atoms, 216 k-points, 194 bands, k·p interpolation between the k-points): 4.8 min on 4 vCPUs (Intel Xeon)."]}}